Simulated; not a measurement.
{"formula": "CuI", "space_group": "P4/nmm", "property": "effective masses", "method": {"name": "r²SCAN+rVV10 without spin–orbit coupling or phonons, as the bare bands' conductivity masses, averaged over each edge's carriers at 300 K", "program": "The DFT code and BoltzTraP2 26.3.1", "known_error": "In our tests against HSE06 with spin–orbit coupling, r²SCAN's mean masses were 8% off for the electrons of 12 semiconductors and 13% off for the holes of nine, which were mostly too light."}, "notes": ["A carrier's mass is the harmonic mean over directions.", "The distance to the next band is the least at one k-point, among the states within 0.1 eV of the edge.", "Spin–orbit coupling on its heavy atoms can change the masses markedly.", "Spin–orbit coupling splits a degenerate valence top, and can make the holes' density-of-states mass lighter.", "The remaining notes are on the crystal's structure and ground state.", "r²SCAN binds monovalent Cu in halides too weakly against divalent Cu and the metal, by 0.3 to 0.5 eV for each Cu atom in our tests against measurement. So it makes the real CuCl, CuBr and CuI unstable, and halides with less Cu too stable.", "r²SCAN+rVV10 puts Cu's and Ag's filled d levels too high, so such a compound's gap is typically 1 to 2 eV too narrow, and can close.", "With spin–orbit coupling a gap in r²SCAN+rVV10 is usually too narrow, so it needn't be nearer the real one than the gap without."], "caution": "The crystal's structure or ground state is in some doubt; see the notes after the results.", "structure": {"origin_choice": 2, "cell": {"a": 4.055, "c": 6.353}, "sites": [["Cu", "2a", 0.75, 0.25, 0], ["I", "2c", 0.25, 0.25, 0.2665]], "relaxed_in": "r²SCAN+rVV10", "starting_structure": "a calculated one from the Materials Project"}, "values": {"electron_mass_mₑ": 0.24, "electron_masses_by_direction_mₑ": {"in the ab plane": 0.23, "along c": 0.25}, "electron_density_of_states_mass_mₑ": 0.23, "effective_density_of_conduction_states_at_300_K_per_cm3": 2.8e+18, "conduction_bottom_at": "Γ", "distance_to_the_next_conduction_band_eV": 1.31, "hole_mass_mₑ": 0.76, "hole_masses_by_direction_mₑ": {"in the ab plane": 0.64, "along c": 1.2}, "hole_density_of_states_mass_mₑ": 1.9, "effective_density_of_valence_states_at_300_K_per_cm3": 6.6e+19, "valence_top_at": "Γ", "distance_to_the_next_valence_band_eV": 0.0}, "measured": ["Measured on CuI (cubic (Td)): electron mass 0.3 m_e (single crystal).", "Measured on CuI (F-43m): electron mass 0.33 m_e.", "Measured on CuI (F-43m): electron mass 0.33 m_e (from emission band temperature shift, exciton-electron collision emission).", "Measured on CuI (F-43m): electron mass 0.3 m_e (from emission band temperature shift, exciton-electron collision emission).", "Measured on CuI (γ, zincblende, F-43m): electron mass 0.3 m_e.", "Measured on CuI (F-43m): electron mass 0.3 m_e (quoted handbook value).", "Measured on CuI (γ, F-43m): hole mass 1.4 m_e.", "Measured on CuI (F-43m): hole mass 1.4 m_e (from emission band temperature shift, exciton-electron collision emission)."], "ground_state": {"method": "r²SCAN+rVV10", "program": "dft", "energy_above_hull_meV_per_atom": 27, "magnetic_order": "none"}, "notes_on_the_results": {"notes": ["Two bands meet at the valence top, to within 5 meV.", "The remaining notes are on the crystal's structure and ground state.", "Another structure of this formula, one from the Materials Project in space group P3m1, lies 13 meV per atom below the crystal."]}, "run_times": {"this_property": ["r²SCAN+rVV10 single point with band energies, 6 runs (4 atoms, 96 k-points): from 8 s (bands at 60 k-points) to 13 s (bands at 320 k-points) on 4 vCPUs (AMD EPYC), summing to 62 s.", "BoltzTraP2, band interpolation and Boltzmann transport (4 atoms, 3 bands, 692 irreducible k-points): 25 s on 4 vCPUs (AMD EPYC).", "Together these used 5.8 vCPU-minutes."]}}